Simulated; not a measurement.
{"formula": "Zn2CoF6", "space_group": "R3", "property": "relaxed structure and formation energy", "method": {"name": "r²SCAN+U (U = 2.3 eV on Co)", "program": "dft", "known_error": "On oxides and halides with a U in our tests, it missed measured formation enthalpies by 0.03 eV per atom and volumes by 1% on average. Its competing phases and elements may have used one too. Put on one zero, their energies agreed within 0.13 meV per atom in nine of ten, but about one magnetic run in fifty ended in another state."}, "notes": ["A learned potential took the relaxation's first steps, and DFT finished it. No distortion of lower symmetry was looked for, except any that an order of spins or orbitals brings, so the crystal may be unstable against one.", "The hull is built from a list of measured and predicted phases of these elements, in the same method. Most of those were relaxed by a learned potential and then loosely by DFT, which in a few left the potential's cell as it was.", "The energies of the metals with a U, and of O₂, F₂ and Cl₂, each have a shift that is fitted to measured formation enthalpies.", "In our tests on fluorides of Cr and Co, the method favoured the metal's higher valence by about 0.2 eV per metal atom, which bears on the energy above the hull.", "A label such as Zn1 counts that element's sites, in the structure's order.", "The formation energy is relative to hcp Zn, Co's fitted energy and F₂'s fitted energy.", "Our list of phases has no other structure of this formula, so none was compared.", "Its gap is called direct or indirect in the zone of the magnetic cell, which is twice as large as the crystal's primitive cell and folds its bands.", "In our tests on five chlorides and bromides, the gap in r²SCAN with a U was up to 1.5 eV too narrow. We have tested no fluoride, whose gap may be several eV too narrow.", "r²SCAN+U can choose the wrong magnetic order, or give one to a crystal that really has none."], "caution": "Some of these results are doubtful; see the notes after them.", "structure": {"cell": {"a": 5.242, "c": 14.018}, "sites": [["Zn", "3a", 0, 0, 0], ["Zn", "3a", 0, 0, 0.2005], ["Co", "3a", 0, 0, 0.5038], ["F", "9b", 0.0005, 0.3474, 0.258], ["F", "9b", 0.0256, 0.6291, 0.7664]], "relaxed_in": "r²SCAN+U (U = 2.3 eV on Co)", "before_relaxation": {"source": "a calculated one from the Alexandria database", "space_group": "R3", "cell": {"a": 5.327, "c": 14.317}, "sites": [["Zn", "3a", 0, 0, 0], ["Zn", "3a", 0, 0, 0.2001], ["Co", "3a", 0, 0, 0.5041], ["F", "9b", 0.0017, 0.3495, 0.2575], ["F", "9b", 0.0231, 0.6228, 0.7666]]}}, "values": {"formation_energy_eV_per_atom": -2.452, "energy_above_hull_meV_per_atom": 72, "band_gap_eV": 3.5, "gap_is_direct": true, "least_direct_gap_eV": 3.5, "density_g_per_cm3": 4.53, "volume_Å3_per_atom": 12.36, "magnetic_order": "antiferromagnetic", "kind_of_order_is_decided_in_this_method": false, "net_moment_μB_per_formula_unit": 0.0, "dimensions_of_bonding": 3, "is_polar": true, "nearest_neighbours_Å": {"Zn–F": 1.99, "Co–F": 2.0}, "neighbours": {"Zn1": "6 F (3 at 2.01 and 3 at 2.07 Å) [ZnF₆ octahedron, angles 79 to 95°]", "Zn2": "6 F (3 at 1.99 and 3 at 2.08 Å) [ZnF₆ octahedron, angles 79 to 105°]", "Co": "6 F (3 at 2.00 and 3 at 2.10 Å) [CoF₆ octahedron, angles 82 to 98°]", "F1": "2 Zn at 1.99 and 2.01 Å and 1 Co at 2.10 Å", "F2": "1 Co at 2.00 Å and 2 Zn at 2.07 and 2.08 Å"}, "shortest_distances_of_other_pairs_Å": {"Zn–Zn": 2.81, "Zn–Co": 3.06}, "lowest_mixture_of_other_formulas": [{"formula": "ZnF2", "space_group": "P4_2/mnm", "share_of_atoms": 0.667, "formation_energy_eV_per_atom": -2.605, "structure_is_from": "the Materials Project"}, {"formula": "CoF2", "space_group": "P4_2/mnm", "share_of_atoms": 0.333, "formation_energy_eV_per_atom": -2.363, "structure_is_from": "the Materials Project"}], "energy_above_that_mixture_meV_per_atom": 72}, "notes_on_the_results": {"notes": ["The lowest orders that were compared lie within 1 meV per magnetic atom of each other, so in this method the crystal would order only below about 10 K, if at all, unless other pairs of spins couple more strongly.", "Through its 6 F, Zn1 shares a face with 1 Zn, and corners with 3 Zn (Zn–F–Zn 125°) and 6 Co. Through its 6 F, Zn2 shares a face with 1 Zn, edges with 3 Co, and corners with 3 Zn (Zn–F–Zn 125°). Through its 6 F, Co shares edges with 3 Zn, and corners with 6 Zn.", "The magnetic order is undecided, since the lowest states are too close to rank with confidence.", "The gap depends on the order: in r²SCAN+U and on the same k-points, another state, with a net moment of 3.0 μB per formula unit, has a gap that is 0.08 eV narrower.", "Occupations of the d shells' natural orbitals, out of 1 for each spin, with U = 2.3 eV on Co: Co, majority 1.00 × 5 and minority 1.00 × 2, 0.08 × 2, 0.03.", "The electrons with a U may settle in several states, and this is the lowest that a search found in this cell."]}, "run_times": {"relaxation_and_ground_state": ["The learned potential PET-OMat, first guess at the structure, which DFT may not use (9 atoms): 11 s on 4 vCPUs (AMD EPYC).", "r²SCAN+U single point, 11 runs: from 7 s (9 atoms, 98 k-points, light settings) to 25 s (9 atoms, 7×7×7 k-mesh, spin-polarised) on 4 vCPUs (AMD EPYC), summing to 2.6 min.", "r²SCAN+U single point, 4 runs (spin-polarised): from 13 s (18 atoms, 54 k-points, light settings) to 48 s (18 atoms, 216 k-points) on 16 vCPUs (AMD EPYC), summing to 89 s.", "r²SCAN+U search for the lowest filling of the orbitals, 2 runs (spin-polarised, light settings): 15 s (18 atoms, 12 k-points) and 20 s (9 atoms, 25 k-points) on 4 vCPUs (AMD EPYC).", "r²SCAN+U relaxation (9 atoms, 98 k-points, spin-polarised, 6 steps): 12 s on 16 vCPUs (AMD EPYC).", "r²SCAN+U single point with band energies, 2 runs (18 atoms, 216 k-points, spin-polarised): 51 s (bands at 37 k-points) and 74 s (bands at 154 k-points) on 16 vCPUs (AMD EPYC).", "Together these used 74 vCPU-minutes."]}}